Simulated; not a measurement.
{"formula": "Mg3ZnO4", "space_group": "P-43m", "property": "large polarons", "method": {"name": "r²SCAN, by Fröhlich's model and Feynman's solution of it, from the band masses, the Born charges and the vibrations at Γ", "program": "dft", "known_error": "In our tests on six simple semiconductors and halides, the electrons' coupling lay within 20% of the value that follows from measurements in five (listed by Devreese, arXiv:cond-mat/0004497) and was half of it in CuCl (whose measured phonon we took from memory), and holes, edges of d or f bands and compounds of Pb, Bi or Po weren't tested."}, "notes": ["Masses are in electron masses, at the polar phonons' energy from each band edge, and α is the Fröhlich coupling. The model leaves out short-range forces, which can trap a carrier whatever its α.", "The remaining notes are on the crystal's structure and ground state.", "The gap in r²SCAN is typically 20 to 30% too narrow, by our tests."], "caution": "The crystal's structure or ground state is in some doubt; see the notes after the results.", "structure": {"cell": {"a": 4.557}, "sites": [["Mg", "3c", 0, 0.5, 0.5], ["Zn", "1a", 0, 0, 0], ["O", "4e", 0.2518, 0.2518, 0.2518]], "relaxed_in": "r²SCAN", "starting_structure": "a calculated one from the Alexandria database"}, "values": {"electron_frohlich_coupling": 1.2, "electron_polaron_binding_meV": 100, "electron_polaron_mass_m_e": 0.41, "hole_frohlich_coupling": 4.12, "hole_polaron_binding_meV": 359, "hole_polaron_mass_m_e": 12, "mean_longitudinal_polar_phonon_meV": 82}, "ground_state": {"method": "r²SCAN", "program": "dft", "energy_above_hull_meV_per_atom": 107, "magnetic_order": "none"}, "notes_on_the_results": {"notes": ["ε∞ is 3.12 and ε₀ is 6.26, and 1/ε∞ − 1/ε₀, as a mean over directions, is 0.161. The longitudinal polar modes that screen most lie at about 86 meV.", "Electrons, at Γ: the conductivity mass is 0.33, and α uses ⟨√m⟩² = 0.33. Summed over the polar modes, α is 1.20, and with a mean phonon of 82 meV the length √(ħ/2mω) is 11.8 Å. The polaron is bound by 99.9 meV, and its mass is 0.41.", "Holes, at Γ: the conductivity mass is 3.4, and α uses ⟨√m⟩² = 3.9, over 3 bands. Summed over the polar modes, α is 4.12, and with a mean phonon of 82 meV the length √(ħ/2mω) is 3.4 Å. The polaron is bound by 359 meV, and its mass is 12. With the band's anisotropy, the coupling is taken to add to the polaron's mass as α = 4.76 would in a round band. The bands' mixing, which is left out, would make the polaron heavier. By direction and band, the masses run from about 0.42 to 28 or more, so one mass stands for them only roughly. So heavy a carrier, with so short a length, may really be a small polaron, which this model doesn't describe. Another valley at R, 0.07 eV further from the gap, is left out.", "The remaining notes are on the crystal's structure and ground state.", "Another structure of this formula, one from the Materials Project in space group Pm-3m, lies 85 meV per atom below the crystal."]}, "run_times": {"this_property": ["r²SCAN DFPT Γ-point phonons, permittivity and Born charges with their ground state (8 atoms, 5×5×5 k-mesh, further k-points of its own for the field's response): 24 s on 4 vCPUs (AMD EPYC).", "r²SCAN single point with band energies, 4 runs (8 atoms, 5×5×5 k-mesh): from 3 s (bands at 13 k-points) to 5 s (bands at 49 k-points) on 4 vCPUs (AMD EPYC), summing to 15 s.", "Together these used 2.6 vCPU-minutes."]}}